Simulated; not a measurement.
{"formula": "Sc2Zr5O13", "space_group": "R3", "property": "Bader charges", "method": {"name": "r²SCAN, with Bader's analysis of the density", "program": "our DFT code", "known_error": "In our tests on over 100 crystals, our DFT code's and VASP's mean charges of an element differed by 0.01 e in the median, and by about 0.3 e at most, in perchlorates, where our DFT code's match a calculation with all the electrons."}, "notes": ["Sites are numbered by element in the order of the structure's list, and are given only where an element's atoms differ by 0.05 e or more.", "A Bader charge is not an oxidation state: in a salt it's usually smaller, and in an alloy it also counts how the atoms share the space.", "Our own script averages the atoms' charges, and gives any maximum of the density on a bond between two like atoms of a non-metal or metalloid to those atoms.", "The remaining notes are on the crystal's structure and ground state.", "The gap in r²SCAN is typically 20 to 30% too narrow, by our tests."], "structure": {"cell": {"a": 9.57, "c": 17.37}, "sites": [["Sc", "3a", 0, 0, 0], ["Sc", "9b", 0.0394, 0.2648, 0.6652], ["Zr", "3a", 0, 0, 0.4978], ["Zr", "9b", 0.0356, 0.2266, 0.1703], ["Zr", "9b", 0.1041, 0.705, 0.9905], ["Zr", "9b", 0.1473, 0.7061, 0.4848], ["O", "3a", 0, 0, 0.1358], ["O", "3a", 0, 0, 0.8488], ["O", "9b", 0.0168, 0.8189, 0.4358], ["O", "9b", 0.0245, 0.1953, 0.2945], ["O", "9b", 0.0386, 0.2509, 0.791], ["O", "9b", 0.0728, 0.2387, 0.045], ["O", "9b", 0.1173, 0.7013, 0.8643], ["O", "9b", 0.1468, 0.4659, 0.2189], ["O", "9b", 0.1572, 0.6925, 0.3604], ["O", "9b", 0.1671, 0.7324, 0.6123]], "relaxed_in": "r²SCAN", "starting_structure": "a calculated one from the Materials Project"}, "values": {"mean_charges_e": {"Sc": 2.13, "Zr": 2.69, "O": -1.36}, "charges_of_unlike_sites_e": {"O1": -1.33, "O2": -1.31, "O3": -1.36, "O4": -1.38, "O5": -1.35, "O6": -1.37, "O7": -1.36, "O8": -1.37, "O9": -1.37, "O10": -1.37}, "mean_basin_volumes_Å3": {"Sc": 8.4, "Zr": 9.9, "O": 12.5}}, "ground_state": {"method": "r²SCAN", "program": "our DFT code", "energy_above_hull_meV_per_atom": 38, "magnetic_order": "none"}, "run_times": {"this_property": ["Our DFT code, r²SCAN single point with Bader charges (40 atoms, 80 k-points): 27 s on 16 vCPUs (AMD EPYC)."]}}